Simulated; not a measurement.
{"formula": "BiFeO3", "space_group": "P4mm", "property": "magnetocrystalline anisotropy and orbital moments", "method": {"name": "r²SCAN with spin–orbit coupling, by second variation with a local stand-in for r²SCAN's exchange–correlation kernel in the spins' response", "program": "dft", "known_error": "On insulators with first-row d³ or high-spin d⁵ ions in our tests, it missed the measured anisotropy by up to 0.35 meV per magnetic atom."}, "notes": ["In the calculated order, spins are opposed in all of the Fe–Fe pairs at 3.72 Å and in none at 4.79 Å. The real crystal's pattern can be another.", "Orbital moments are means over a site's atoms, within atomic spheres, in second variation, and positive where parallel to the atom's spin.", "With so heavy an element, second variation can be a third off a self-consistent result.", "None of the insulators with first-row d³ or high-spin d⁵ ions that we set against measurement had a measured anisotropy over 0.3 meV per magnetic atom. Where the calculated one was larger, PBE and r²SCAN have differed by as much as a factor of two or three.", "The finest k-mesh has 1,000 points, with 82 empty bands and a smearing of 0.05 eV.", "The anisotropy is for 0 K, and includes the dipolar energy. We haven't tested the orbital moments against measurements.", "An element's sites are numbered as they come in the structure.", "The remaining notes are on the crystal's structure and ground state.", "In our tests on oxides, the gap in r²SCAN with a U missed measured ones by 0.5 eV on average, and was about as often too wide as too narrow.", "With spin–orbit coupling a gap in r²SCAN+U is usually too narrow, so it needn't be nearer the real one than the gap without.", "r²SCAN+U can choose the wrong magnetic order, or give one to a crystal that really has none."], "values": {"anisotropy_constant_MJ_per_m3": -1.93, "anisotropy_energy_meV_per_magnetic_atom": -0.8, "easy_plane_at_right_angles_to": "c", "direction_is_clear_of_the_known_error": true, "orbital_moments_μB": {"spins along c": {"Fe": 0.012, "O1": -0.003}, "spins along a": {"Fe": 0.015, "O1": 0.0}}}, "structure": {"cell": {"a": 3.721, "c": 4.788}, "sites": [["Bi", "1a", 0, 0, 0], ["Fe", "1b", 0.5, 0.5, 0.4299], ["O", "1b", 0.5, 0.5, 0.8123], ["O", "2c", 0.5, 0, 0.2826]], "relaxed_in": "r²SCAN+U (U = 2.5 eV on Fe)", "starting_structure": "a calculated one from the Open Quantum Materials Database"}, "ground_state": {"method": "r²SCAN+U", "program": "dft", "energy_above_hull_meV_per_atom": 19, "magnetic_order": "antiferromagnetic"}, "notes_on_the_results": {"notes": ["Spin–orbit coupling is added to the collinear state by second variation. In r²SCAN the spin moments within atomic spheres are Fe ±3.61, O1 ±0.25 μB. This calculation leaves out the U, so its moments and gap differ from the ground state's. Without spin–orbit coupling, and on a rough k-mesh, the gap is about 1.7 eV.", "The spins lie in the plane at right angles to c. Along c they cost 0.80 meV per magnetic atom more, so K = −1.93 MJ/m³, to within about 0.01 from the k-points and their smearing.", "In meV per magnetic atom, the energy along a less that along c is made of −0.88 from spin–orbit coupling in second variation and +0.08 from the dipolar fields of every atom's moment, an anion's too (without a sample's shape). Half the change in each element's spin–orbit energy is Bi −0.29, Fe −0.60, O −0.01. That splits what two elements cause together equally between them, and would add up to the first part if second order were exact.", "The remaining notes are on the crystal's structure and ground state.", "Another structure of this formula, a measured one (COD 2102909) in space group R3c, lies 15 meV per atom below the crystal."]}, "run_times": {"this_property": ["r²SCAN single point with force-theorem magnetic anisotropy (10 atoms, 5×5×5 k-mesh, spin-polarised): 30 s on 4 vCPUs (AMD EPYC).", "r²SCAN single point with force-theorem magnetic anisotropy (10 atoms, 5×5×5 k-mesh, 10×10×10 k-mesh for the non-self-consistent bands, spin-polarised): 28 s on 16 vCPUs (AMD EPYC).", "pymatgen, Ewald sums of magnetic dipoles: 1 s on 4 vCPUs (AMD EPYC).", "Together these used 9.5 vCPU-minutes."]}}